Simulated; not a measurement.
{"material": "amorphous SiO₂/largely crystalline HfO₂ with an oxide layer of 75% Y and 25% La", "family": "dipole layers between amorphous silica and largely crystalline hafnia", "design": {"dopant": "Y", "codopant": "La", "share": 25}, "added_cations_1e14_per_cm2": {"La": 1.81, "Y": 5.44}, "method": "Learned potentials made this structure. NEP89 quenched the two films, and PET-MAD relaxed them, and then, with every mass set to 25 u, melted the middle of the stack at 5000 K, held it at 3200 K for 4.5 ps, cooled it to 1400 K in 9 ps and then to 100 K, and relaxed it. r²SCAN at 500 eV (PAW, Γ point, dipole correction) then relaxed it for up to 12 steps, towards 0.12 eV/Å. Atoms tagged 0 stayed where the potentials put them, and those tagged 2 moved as one body. The undoped stacks' and crystalline oxides' values were calculated beforehand in the DFT code, with the same PAW files. A threshold shift is the vacuum step of a blank, which is the same stack with a layer of HfO₂, less this stack's.", "check_against_measurements": "This method missed its check: for six elements, differences between mean shifts were 0.32 V off, where 0.25 was allowed and predicting no change gives 0.44. That supports a large change's direction, and not its size. The other quantities are unchecked. Measured with Y alone, in other stacks: −0.14 V for 0.1 nm of its oxide, and −0.22 V for 0.7 nm (Zheng et al., IEEE Transactions on Electron Devices, 2022).", "limits": "There is no silicon channel, gate metal or fixed charge, and the layer was put at the interface by hand. The potentials have no explicit long-range electrostatics. PET-MAD's energies favour large dipoles more than r²SCAN's do, so it probably exaggerates differences between layers. The slab's free faces can set its gap. The melt's height is fixed by an assumed volume for each oxide, which the added thickness mostly repeats.", "note": "This is one small glass. Its step scatters from glass to glass by 0.6 to 1.2 V, depending on the layer, so only the mean of many is a prediction. A state's shares are as the DFT code divides it among the atoms, and another division would give other shares.", "zero_of_the_shifts": "The blank only adds HfO₂ to HfO₂, which should shift nothing, yet its vacuum step lies 0.26 ± 0.05 V from that of the stack with no layer, for an unknown cause. So the zero of these shifts is unsure by about that much, and those from the blank were mostly more negative than the measured ones.", "threshold_shift_of_all_cells_V": {"mean": -0.357, "standard_error": 0.072, "cells": 128, "mean_from_the_stack_with_no_layer": -0.092}, "r2SCAN": {"vacuum_step_hafnia_less_silica_eV": -1.167, "slab_gap_eV": 4.13, "highest_filled_state_shares": {"O": 0.93, "Si": 0.0, "Hf": 0.03, "Y": 0.01, "La": 0.02}, "lowest_empty_state_shares": {"O": 0.38, "Si": 0.0, "Hf": 0.61, "Y": 0.01, "La": 0.0}, "threshold_shift_V": 0.4, "largest_force_left_eV_per_angstrom": 0.118, "dopants": {"La": {"effective_coordination_number": 4.02, "oxygen_bond_angstrom": 2.402, "share_of_its_oxygens_on_Si": 0.22, "share_of_its_oxygens_on_Hf": 0.67}, "Y": {"effective_coordination_number": 5.2, "oxygen_bond_angstrom": 2.252, "share_of_its_oxygens_on_Si": 0.24, "share_of_its_oxygens_on_Hf": 0.83}}, "Si_O_Si_bridges": 44, "oxygens_on_one_Si": 8, "O_O_bonds": 0}, "structure_from_the_learned_potentials": {"cell_angstrom": [10.5, 10.5, 29.0], "elements": "O Si Si O O Si Si O O Si O O O O O O Si Si O O O O O Si O O O O O Si O O Si Si Si O O O O O Si O Si O O Si O Si O O O O O O Si Si Si O Si O Si O O O O O Si Si Si O O O O O Hf O O O O O Hf O Hf O Hf O O O O Hf O O O O O Hf O Hf Hf O Hf O O Hf Hf O O O O Hf O O Hf O O Hf Hf O Hf Hf O Hf Hf O O O Hf O O O O Hf O Hf O O Hf Hf O O O O O O O O O Y O La Y O O Y O Y La O Y O O Y O O", "tags": "10001001011011011111001100001111101001110010110010011001110010110010011122221221212122121122222112222121121211221221121211111121211221122211111111111111111111111111", "positions_angstrom": [[3.078, 1.557, 10.26], [0.858, 0.258, 6.474], [0.683, 7.931, 6.126], [0.767, 7.976, 7.757], [6.558, 9.974, 11.838], [5.648, 7.048, 6.381], [1.409, 3.101, 6.54], [5.111, 5.792, 12.736], [6.904, 7.275, 5.329], [3.446, 1.329, 11.851], [0.632, 8.648, 12.049], [8.52, 2.298, 8.002], [7.412, 1.35, 13.264], [4.341, 9.263, 10.598], [2.857, 6.079, 7.846], [2.744, 10.352, 12.17], [3.735, 6.281, 12.04], [6.614, 1.112, 11.85], [6.258, 7.5, 10.721], [2.049, 8.744, 9.901], [10.346, 3.455, 6.281], [1.143, 9.414, 5.592], [1.114, 3.046, 10.695], [9.831, 9.193, 11.285], [4.306, 6.373, 5.725], [8.108, 4.556, 6.78], [7.948, 8.412, 7.413], [8.141, 2.042, 5.529], [9.308, 0.012, 12.062], [8.004, 2.88, 9.47], [8.771, 7.971, 11.164], [1.079, 5.436, 9.763], [6.651, 5.798, 13.362], [8.178, 8.204, 5.793], [5.902, 9.06, 10.685], [1.36, 10.481, 7.997], [1.685, 6.778, 5.599], [5.063, 1.561, 11.928], [6.537, 9.679, 9.361], [3.169, 7.809, 12.384], [8.206, 0.493, 6.082], [6.148, 6.028, 7.529], [9.069, 1.043, 13.303], [6.993, 0.261, 7.177], [2.594, 5.395, 12.739], [2.889, 8.994, 11.259], [1.627, 2.932, 8.126], [8.802, 3.104, 6.606], [10.113, 9.582, 9.727], [5.395, 8.51, 7.11], [6.852, 3.969, 9.032], [9.259, 3.755, 10.043], [3.602, 6.34, 10.419], [9.749, 0.4, 6.597], [2.838, 5.842, 6.252], [2.29, 2.807, 9.61], [7.74, 6.81, 10.725], [7.615, 5.828, 12.006], [6.639, 9.308, 7.846], [1.596, 1.596, 5.906], [0.156, 4.351, 10.646], [2.412, 4.269, 5.967], [6.73, 6.9, 14.54], [7.383, 1.845, 10.578], [9.667, 7.594, 5.603], [8.064, 9.692, 5.088], [2.685, 5.518, 9.358], [0.899, 9.18, 8.848], [7.376, 5.182, 8.098], [8.093, 6.162, 9.262], [9.582, 6.366, 14.281], [3.335, 4.039, 9.545], [4.558, 6.519, 22.101], [4.228, 8.269, 23.912], [3.08, 10.019, 23.486], [7.037, 4.769, 23.866], [4.287, 2.96, 18.775], [9.482, 8.272, 23.909], [7.08, 10.023, 21.906], [6.371, 3.788, 17.665], [0.416, 1.269, 22.38], [7.266, 4.385, 13.95], [5.673, 4.768, 22.387], [4.184, 0.164, 14.877], [3.083, 3.019, 23.484], [1.785, 4.775, 23.862], [0.405, 10.406, 17.211], [7.086, 6.513, 21.904], [0.819, 4.197, 14.666], [6.984, 10.213, 19.65], [4.556, 3.019, 22.093], [4.554, 10.022, 22.101], [9.807, 6.523, 22.096], [1.784, 1.269, 23.852], [9.481, 4.775, 23.912], [0.428, 9.864, 19.124], [0.234, 6.334, 17.068], [8.336, 6.52, 23.489], [5.671, 1.272, 22.391], [9.479, 1.265, 23.908], [8.334, 3.02, 23.494], [3.868, 7.537, 19.609], [1.83, 3.023, 21.9], [8.95, 10.397, 16.58], [4.194, 4.372, 17.258], [7.086, 3.02, 21.908], [8.835, 9.916, 18.752], [9.806, 3.023, 22.104], [3.605, 8.677, 16.667], [9.453, 4.356, 13.847], [9.8, 10.02, 22.091], [7.04, 8.269, 23.858], [0.782, 4.371, 16.69], [1.83, 10.016, 21.899], [1.835, 6.519, 21.899], [6.246, 3.092, 19.525], [5.756, 6.65, 19.297], [4.225, 1.274, 23.912], [1.98, 7.389, 16.477], [3.083, 6.518, 23.487], [0.082, 3.104, 18.142], [9.511, 2.939, 19.77], [8.925, 6.262, 20.134], [4.841, 3.727, 15.471], [0.099, 5.002, 20.249], [5.646, 9.793, 18.16], [0.421, 4.774, 22.385], [5.036, 6.178, 17.563], [1.787, 8.271, 23.856], [9.68, 2.499, 13.099], [10.472, 7.981, 20.201], [8.334, 10.019, 23.488], [7.037, 1.274, 23.867], [3.711, 9.236, 18.572], [6.24, 8.404, 20.297], [4.227, 4.765, 23.907], [0.42, 8.273, 22.381], [5.669, 8.271, 22.388], [1.426, 8.28, 14.871], [5.57, 4.915, 20.268], [5.744, 1.197, 20.284], [7.949, 1.848, 19.286], [1.722, 8.295, 18.363], [2.462, 0.208, 19.026], [10.36, 5.073, 12.051], [8.162, 8.705, 16.177], [2.38, 2.956, 16.579], [2.984, 3.878, 14.313], [7.28, 0.916, 16.279], [2.092, 0.142, 14.759], [2.219, 2.401, 18.858], [2.691, 5.612, 15.939], [9.044, 4.206, 15.933], [0.877, 6.864, 13.188], [7.766, 6.782, 18.628], [1.849, 6.49, 19.664], [5.766, 9.366, 15.649], [2.327, 4.808, 18.399], [8.49, 6.56, 16.138], [9.642, 0.414, 14.686], [0.27, 1.287, 20.181], [6.92, 3.022, 15.744], [2.773, 2.137, 13.06], [8.145, 4.439, 19.922]]}, "structure_after_r2SCAN": {"cell_angstrom": [10.5, 10.5, 29.0], "elements": "O Si Si O O Si Si O O Si O O O O O O Si Si O O O O O Si O O O O O Si O O Si Si Si O O O O O Si O Si O O Si O Si O O O O O O Si Si Si O Si O Si O O O O O Si Si Si O O O O O Hf O O O O O Hf O Hf O Hf O O O O Hf O O O O O Hf O Hf Hf O Hf O O Hf Hf O O O O Hf O O Hf O O Hf Hf O Hf Hf O Hf Hf O O O Hf O O O O Hf O Hf O O Hf Hf O O O O O O O O O Y O La Y O O Y O Y La O Y O O Y O O", "tags": "10001001011011011111001100001111101001110010110010011001110010110010011122221221212122121122222112222121121211221221121211111121211221122211111111111111111111111111", "positions_angstrom": [[3.063, 1.524, 10.181], [0.858, 0.258, 6.474], [0.683, 7.931, 6.126], [0.767, 7.976, 7.757], [6.352, 10.016, 11.837], [5.648, 7.048, 6.381], [1.409, 3.101, 6.54], [4.998, 5.602, 12.638], [6.904, 7.275, 5.329], [3.418, 1.32, 11.775], [0.522, 8.834, 12.107], [8.52, 2.298, 8.002], [7.329, 1.373, 13.226], [4.379, 9.249, 10.247], [2.857, 6.079, 7.846], [2.903, 10.297, 12.056], [3.693, 6.294, 11.953], [6.525, 1.153, 11.808], [6.25, 7.508, 10.766], [1.994, 8.698, 9.934], [10.346, 3.455, 6.281], [1.143, 9.414, 5.592], [1.111, 3.048, 10.68], [9.751, 9.216, 11.233], [4.306, 6.373, 5.725], [8.108, 4.556, 6.78], [7.948, 8.412, 7.413], [8.141, 2.042, 5.529], [9.053, 0.014, 11.892], [7.988, 2.871, 9.454], [8.796, 7.891, 11.182], [1.056, 5.417, 9.693], [6.541, 5.685, 13.248], [8.178, 8.204, 5.793], [5.909, 9.063, 10.62], [1.36, 10.481, 7.997], [1.685, 6.778, 5.599], [5.008, 1.699, 11.892], [6.732, 9.628, 9.38], [3.36, 7.873, 12.276], [8.206, 0.493, 6.082], [6.148, 6.028, 7.529], [8.995, 1.035, 13.153], [6.993, 0.261, 7.177], [2.446, 5.524, 12.597], [3.043, 8.992, 11.113], [1.627, 2.932, 8.126], [8.802, 3.104, 6.606], [10.072, 9.553, 9.675], [5.395, 8.51, 7.11], [6.852, 3.969, 9.032], [9.254, 3.738, 9.983], [3.591, 6.361, 10.336], [9.749, 0.4, 6.597], [2.838, 5.842, 6.252], [2.283, 2.799, 9.596], [7.72, 6.785, 10.708], [7.537, 5.732, 11.92], [6.639, 9.308, 7.846], [1.596, 1.596, 5.906], [0.139, 4.339, 10.581], [2.412, 4.269, 5.967], [6.584, 6.812, 14.392], [7.324, 1.845, 10.544], [9.667, 7.594, 5.603], [8.064, 9.692, 5.088], [2.665, 5.501, 9.332], [0.899, 9.18, 8.848], [7.376, 5.182, 8.098], [8.085, 6.174, 9.24], [9.481, 6.285, 14.174], [3.327, 4.034, 9.56], [4.396, 6.152, 21.747], [4.066, 7.902, 23.558], [2.917, 9.652, 23.132], [6.875, 4.402, 23.512], [4.176, 2.53, 18.421], [9.319, 7.905, 23.555], [6.917, 9.655, 21.552], [6.256, 3.42, 17.352], [0.254, 0.902, 22.026], [7.179, 4.308, 13.857], [5.51, 4.401, 22.034], [4.137, 0.089, 14.777], [2.92, 2.652, 23.13], [1.622, 4.407, 23.508], [0.385, 10.257, 16.985], [6.923, 6.146, 21.55], [0.741, 4.088, 14.438], [6.904, 9.883, 19.333], [4.393, 2.652, 21.739], [4.392, 9.655, 21.748], [9.644, 6.156, 21.742], [1.621, 0.902, 23.498], [9.318, 4.407, 23.559], [0.376, 9.56, 18.852], [0.241, 6.055, 17.007], [8.173, 6.152, 23.135], [5.508, 0.904, 22.037], [9.316, 0.898, 23.554], [8.172, 2.653, 23.14], [3.719, 7.088, 19.243], [1.668, 2.656, 21.546], [8.901, 10.208, 16.358], [4.089, 4.016, 16.981], [6.924, 2.653, 21.554], [8.786, 9.603, 18.459], [9.644, 2.656, 21.75], [3.612, 8.37, 16.479], [9.382, 4.294, 13.699], [9.638, 9.652, 21.737], [6.877, 7.902, 23.504], [0.671, 4.102, 16.463], [1.668, 9.649, 21.545], [1.672, 6.152, 21.546], [6.1, 2.707, 19.189], [5.621, 6.263, 19.009], [4.062, 0.907, 23.558], [1.959, 7.173, 16.263], [2.92, 6.151, 23.133], [-0.055, 2.76, 17.826], [9.376, 2.603, 19.443], [8.834, 5.918, 19.774], [4.715, 3.452, 15.166], [-0.03, 4.622, 19.91], [5.61, 9.508, 17.832], [0.259, 4.406, 22.031], [5.012, 5.794, 17.259], [1.625, 7.904, 23.502], [9.584, 2.474, 12.841], [10.335, 7.621, 19.871], [8.171, 9.652, 23.134], [6.874, 0.906, 23.513], [3.708, 8.91, 18.389], [5.976, 8.092, 19.935], [4.064, 4.398, 23.553], [0.258, 7.906, 22.027], [5.506, 7.903, 22.034], [1.379, 8.149, 14.739], [5.401, 4.511, 19.928], [5.608, 0.812, 19.948], [7.828, 1.479, 18.981], [1.658, 8.06, 18.113], [2.447, -0.12, 18.8], [10.282, 5.097, 11.94], [8.179, 8.519, 15.878], [2.23, 2.623, 16.227], [2.889, 3.883, 14.036], [7.207, 0.655, 16.036], [2.037, 0.167, 14.742], [2.086, 2.036, 18.538], [2.651, 5.362, 15.78], [9.015, 4.049, 15.747], [0.671, 6.937, 13.028], [7.646, 6.512, 18.324], [1.678, 6.121, 19.286], [5.709, 9.178, 15.406], [2.242, 4.365, 18.16], [8.325, 6.364, 15.995], [9.614, 0.405, 14.502], [0.157, 0.961, 19.859], [6.766, 2.723, 15.412], [2.618, 2.066, 12.932], [8.009, 4.112, 19.574]]}, "run_times": ["melt and quench of 2 cells with the learned potential PET-MAD, 64 runs (164 atoms): 2,254 to 5,238 s each on 4 vCPUs (AMD EPYC, Intel Xeon).", "r²SCAN relaxation, 128 runs (164 atoms): 128 to 759 s each on 16 vCPUs (AMD EPYC, Intel Xeon).", "HSE06 single point, 4 runs (164 atoms): 476 to 512 s each on 16 vCPUs (AMD EPYC)."]}